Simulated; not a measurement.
{"formula": "Ba2AgN", "space_group": "R3m", "property": "orbital make-up of the electronic states", "method": {"name": "r²SCAN+rVV10, with Löwdin's projections of the states", "program": "our DFT code", "known_error": "In our tests on 61 crystals, our DFT code and VASP agreed within 0.05 eV on a centre and 1 point on a share nine times in ten, but another choice of orbitals often changes a share by 10 to 60% of itself, and typically moves a centre by 0.1 eV, or by 0.3 for an early metal's d and 0.7 for a metal's p."}, "notes": ["Our DFT code projects the states on free atoms' orbitals, made orthogonal by Löwdin's method, and our own script averages over energy, so counts and shares are approximate.", "A shell's centre is the mean energy of the middle 80% of its filled states, over all its element's atoms, and its marks are the means around their 10% and 90% points. Its count includes its share of the bonds, so a formally empty shell has one too.", "What a shell has below the lowest energy that is counted, as in the 2s bands of N, O and F, is left out, so its count can be short.", "Energies are from the valence-band top, and states are counted down to −12 eV, or −17 for Ba 5p. A shell may have gaps between its marks, so its centre is a mean and needn't be a level. Weight in a distant band can pull a mark far out, and the centre too.", "The shares of the highest filled and the lowest empty state are means over any states that are degenerate with them. Those within 0.3 eV can differ, since a flatter band nearby can outweigh that state.", "The empty d shell of Ba is projected on for the shares, and not for the counts.", "The d shell of Ba is wide enough to take in part of the neighbours' states, so its weight in the filled states can be too high.", "These states are calculated without spin–orbit coupling, which would split Ba 5p."], "caution": "Some of these results are doubtful; see the notes after them.", "structure": {"cell": {"a": 3.997, "c": 24.485}, "sites": [["Ba", "3a", 0, 0, 0], ["Ba", "3a", 0, 0, 0.2113], ["Ag", "3a", 0, 0, 0.4394], ["N", "3a", 0, 0, 0.606]], "relaxed_in": "r²SCAN+rVV10", "starting_structure": "a calculated one from the Alexandria database"}, "values": {"filled_shells": {"Ba 5p": {"electrons_per_atom": 5.9, "centre_eV": -12.8, "lower_mark_eV": -13.9, "upper_mark_eV": -11.8}, "Ag 4d": {"electrons_per_atom": 9.9, "centre_eV": -4.12, "lower_mark_eV": -4.3, "upper_mark_eV": -3.9}, "N 2p": {"electrons_per_atom": 4.7, "centre_eV": -0.95, "lower_mark_eV": -1.5, "upper_mark_eV": -0.5}}, "shares_within_0.3_eV_of_the_valence_band_top_percent": {"N 2p": 37, "Ba 5d": 18, "Ag 4d": 1, "the rest": 44}, "shares_within_0.3_eV_of_the_conduction_band_bottom_percent": {"Ba 5d": 45, "N 2p": 6, "the rest": 49}, "shares_of_the_highest_filled_state_percent": {"N 2p": 28, "Ba 5d": 22, "Ag 4d": 1, "the rest": 49}, "shares_of_the_lowest_empty_state_percent": {"Ba 5d": 10, "the rest": 90}}, "ground_state": {"method": "r²SCAN+rVV10", "program": "our DFT code", "energy_above_hull_meV_per_atom": 82, "magnetic_order": "none"}, "notes_on_the_results": {"notes": ["The highest energy at which Ba 5p holds most of the states is −12.34 eV, and the next band begins 1.40 eV above that.", "The rest of the states lies in shells that aren't named, such as most elements' outer s, or in no orbital, as between the atoms. At the valence-band top and conduction-band bottom it is so large that the named shells are a poor description. Most metals' empty p shells aren't projected on, so their neighbours' counts and shares take in part of that weight.", "The remaining notes are on the crystal's structure and ground state.", "At its size, the gap in r²SCAN+rVV10 is typically 20 to 40% too narrow, by our tests, and can be under half the real one."]}, "run_times": {"this_property": ["Our DFT code, r²SCAN+rVV10 single point with density of states, 2 runs (4 atoms, 9×9×9 k-mesh, 16×16×16 k-mesh for the density of states): 21 to 22 s each on 16 vCPUs (AMD EPYC).", "Of these, the runs added for the analysis of the shells (methods run: r²SCAN+rVV10) used 5.6 vCPU-minutes.", "Of these, the runs added for the analysis of the band edges (methods run: r²SCAN+rVV10) used 5.9 vCPU-minutes.", "A calculation may also rest on runs that weren't added for it."]}}